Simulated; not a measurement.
{"formula": "Ca2SiO4", "space_group": "P2_1/c", "property": "spin–orbit splittings at the band edges", "method": {"name": "r²SCAN with spin–orbit coupling", "program": "dft", "known_error": "In our tests on 11 semiconductors with no atom heavier than tellurium, r²SCAN's split-off energies were typically 5% under the measured ones (in Carrier and Wei, arXiv:cond-mat/0403409), while its gaps are usually too narrow, and its spin splittings have had only one test against measurement (Sakano et al., arXiv:1205.3005)."}, "notes": ["The bands, and so the gap, were made self-consistent with spin–orbit coupling, with no atom moved.", "The crystal has an inversion, which with time reversal keeps every level twofold, so no band's spins are split.", "Coordinates of k are in the reciprocal axes of the conventional cell.", "The remaining notes are on the crystal's structure and ground state.", "A crystal with this formula and space group has been made, but this one began from another, predicted structure, and needn't have the same arrangement of atoms.", "The gap in r²SCAN is typically 20 to 30% too narrow, by our tests."], "structure": {"cell": {"a": 5.721, "b": 8.221, "c": 9.109, "beta": 118.4}, "sites": [["Ca", "4e", 0.0832, 0.1573, 0.3729], ["Ca", "4e", 0.3524, 0.0124, 0.1357], ["Si", "4e", 0.2573, 0.694, 0.9625], ["O", "4e", 0.0152, 0.6802, 0.4344], ["O", "4e", 0.1691, 0.6037, 0.7863], ["O", "4e", 0.2877, 0.5611, 0.1034], ["O", "4e", 0.4759, 0.1936, 0.9771]], "relaxed_in": "r²SCAN", "starting_structure": "a calculated one from the Materials Project"}, "values": {"r²SCAN_gap_without_the_coupling_eV": 5.46, "r²SCAN_gap_with_the_coupling_eV": 5.46, "valence_top_at": "near k = (0.04, 0.08, −0.17)", "conduction_bottom_at": "Γ", "valence_spin_splitting_meV": 0, "valence_spin_splitting_coefficient_α_eV_Å": 0, "conduction_spin_splitting_meV": 0, "conduction_spin_splitting_coefficient_α_eV_Å": 0}, "ground_state": {"method": "r²SCAN", "program": "dft", "energy_above_hull_meV_per_atom": 7, "magnetic_order": "none"}, "notes_on_the_results": {"notes": ["Without the coupling, neither edge is a threefold level that lies clear of the other bands, so no split-off energy is given.", "The remaining notes are on the crystal's structure and ground state.", "The crystal lies 7 meV per atom above another structure of this formula, a measured one (COD 9014595) in space group Pnma."]}, "run_times": {"this_property": ["r²SCAN+SOC single point with band energies (28 atoms, 24 k-points, with a search for the band edges over many further k-points): 29 s on 16 vCPUs (AMD EPYC)."]}}